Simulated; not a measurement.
{"material": "amorphous Si₅₀Sr₃₂Zr₁₈ oxynitride with 35% N", "family": "silicate glasses and oxynitrides", "design": {"base": "Si", "second": "Sr", "second_percent": 32, "third": "Zr", "third_percent": 18, "fourth": null, "fourth_percent": 0, "nitrogen": 35}, "nominal_atomic_percent": {"N": 20.6, "O": 38.25, "Si": 20.58, "Sr": 13.17, "Zr": 7.41}, "method": "One cell of this glass, which learned potentials quenched from the melt and DFT then relaxed. One cell's values scatter about the glass's. Springs kept the hot anions from pairing. So fast a quench leaves more disorder than a real glass has, and the composition may really crystallise or unmix. VASP then calculated the cells in r²SCAN+rVV10 at one k-point, without spin. A cell counts as relaxed if no force is over 0.15 eV/Å. A learned potential proposes how the ions follow a strain or a field, and directions in which it slides are pinned. That can leave one cell's modulus a fifth too high. The moduli are Voigt's averages, an upper bound. Neighbours are counted within 1.32 times the cation's usual distance to its three nearest anions, and their means are over the cations. The mean bond length averages each kind of bond's median. The formation energy is from the elements' crystals and molecules, whose runs had their own cutoff and k-meshes, with no correction. The electrons' responses are plain r²SCAN's. The spectrum is of independent electrons on a finer mesh, with the empty bands raised by HSE06's shift. Tauc's line is fitted where α is 30,000 to 200,000 per cm, and no gap is given where it ends well below the cells' lowest transitions. The index is at 633 nm, from ε∞ in a finite field, with that spectrum's dispersion.", "check_against_measurements": {"summary": "Against measurements on dense films and bulk glasses of oxides and oxynitrides, this method's mean error, and its root-mean-square error in a change, were: density 1% low and 5% (45 cases); Young's modulus 18% low and 21% (29 cases); index 1% high and 3% (34 cases); dielectric constant κ 3% low and 37% (76 cases); Tauc gap 13% low and 23% (31 cases, and 1 with no value). Over amorphous materials of all sorts, they were 1% high and 2% for 50 bond lengths, and 1% high and 13% for 53 coordination numbers. No formation energy or thermal conductivity was compared.", "properties": {"density": {"bar": "met", "least_change_taken_as_resolved": "12%"}, "Young's modulus": {"bar": "missed, with an error in a change of 21% (23% among films), against a bar of 11% and 64% for predicting no change", "least_change_taken_as_resolved": "26%"}, "refractive index": {"bar": "missed, with an error in a change of 4.1% among films, against a bar of 3.5% and 19% for predicting no change", "least_change_taken_as_resolved": "7%"}, "dielectric constant κ": {"bar": "missed, with an error in a change of 37% (45% among films), against a bar of 15% and 90% for predicting no change", "least_change_taken_as_resolved": "45%"}, "Tauc gap": {"bar": "missed, with an error in a change of 23%, against a bar of 9% and 39% for predicting no change", "least_change_taken_as_resolved": "26%"}, "mean bond length": {"bar": "missed, with an error in a change of 2.7% among films, against a bar of 2% and 22% for predicting no change", "least_change_taken_as_resolved": "4%"}, "mean coordination number": {"bar": "missed, with an error in a change of 13% (15% among films), against a bar of 10% and 69% for predicting no change", "least_change_taken_as_resolved": "17%"}}}, "atoms_in_the_cell": {"N": 20, "O": 37, "Si": 20, "Sr": 13, "Zr": 7}, "density_g_per_cm3": 3.972, "youngs_modulus_gpa": 93.342, "mean_coordination": 5.275, "mean_bond_length_angstrom": 2.182, "formation_energy_ev_per_atom": -2.508, "static_dielectric_constant": 12.482, "refractive_index": 1.917, "tauc_gap_ev": 3.718, "bulk_modulus_gpa": 69.87, "shear_modulus_gpa": 36.538, "electronic_dielectric_constant": 3.551, "hse06_gap_between_levels_at_gamma_ev": 4.093, "failures": [], "structure_from_the_learned_potential": {"cubic_cell_side_angstrom": 11.028, "positions_angstrom": {"N": [[0.46, 1.394, 3.404], [5.277, 2.975, 8.674], [7.26, 1.261, 10.245], [4.96, 3.621, 5.189], [9.539, 8.406, 8.517], [6.172, 1.523, 2.098], [8.089, 0.377, 7.129], [3.274, 9.515, 6.2], [7.445, 1.522, 4.707], [2.809, 4.051, 10.114], [10.249, 6.788, 6.19], [8.793, 0.888, 2.298], [6.146, 9.391, 5.946], [3.125, 7.262, 0.298], [5.689, 7.033, 2.16], [1.976, 6.551, 5.626], [7.5, 7.374, 7.151], [7.877, 3.161, 6.837], [1.645, 0.786, 5.854], [2.793, 4.673, 3.672]], "O": [[7.235, 7.094, 10.375], [1.377, 9.759, 2.794], [7.479, 7.615, 4.322], [9.228, 5.746, 8.458], [10.386, 10.445, 4.837], [0.211, 4.384, 10.307], [8.283, 9.898, 10.538], [3.66, 4.756, 7.635], [10.513, 2.953, 1.322], [2.725, 0.813, 1.771], [8.633, 7.09, 2.092], [4.592, 10.628, 3.988], [5.991, 3.352, 0.087], [10.074, 1.843, 5.785], [8.726, 4.317, 10.946], [5.033, 5.516, 9.773], [5.257, 0.563, 6.472], [0.488, 6.061, 3.239], [7.628, 3.477, 2.584], [0.514, 4.552, 5.494], [0.18, 0.453, 1.149], [2.56, 9.753, 10.823], [10.797, 10.576, 9.44], [6.254, 10.296, 8.591], [9.938, 2.149, 9.796], [5.281, 6.771, 5.461], [2.841, 11.017, 8.364], [0.792, 9.635, 7.221], [0.491, 7.9, 0.581], [1.28, 8.201, 9.212], [5.046, 4.078, 2.325], [5.019, 8.25, 9.205], [1.015, 5.447, 8.051], [1.215, 2.875, 8.296], [4.643, 0.961, 10.426], [7.39, 9.341, 2.261], [5.426, 9.573, 0.354]], "Si": [[9.191, 7.044, 7.474], [7.184, 7.699, 2.565], [4.619, 10.187, 5.507], [5.783, 2.079, 10.044], [1.463, 4.216, 9.153], [0.167, 0.806, 5.034], [0.662, 5.976, 6.508], [7.59, 1.833, 3.076], [8.435, 1.755, 6.048], [2.159, 10.592, 6.917], [1.522, 5.494, 4.347], [1.849, 8.225, 10.792], [6.554, 10.679, 7.051], [0.048, 9.186, 8.622], [4.154, 4.294, 9.095], [1.363, 0.273, 2.372], [9.986, 3.393, 10.852], [6.222, 3.211, 1.677], [10.331, 1.524, 2.115], [6.581, 7.694, 5.748]], "Sr": [[0.925, 8.648, 4.891], [8.159, 10.12, 4.425], [10.116, 3.687, 7.528], [1.687, 1.195, 10.204], [7.213, 4.746, 9.136], [9.659, 6.541, 10.751], [4.02, 1.904, 3.409], [3.756, 9.291, 2.168], [9.268, 5.568, 3.914], [2.025, 5.191, 1.249], [9.946, 9.354, 1.512], [2.518, 3.173, 6.221], [3.629, 7.145, 7.392]], "Zr": [[8.827, 0.439, 9.269], [5.914, 2.668, 6.582], [6.869, 10.929, 0.83], [4.698, 5.227, 4.005], [4.253, 10.105, 9.668], [5.128, 7.09, 0.064], [7.327, 8.488, 9.076]]}}, "structure_relaxed_by_dft": {"cubic_cell_side_angstrom": 11.032, "positions_angstrom": {"N": [[0.473, 1.414, 3.408], [5.278, 2.934, 8.695], [7.329, 1.283, 10.239], [4.998, 3.664, 5.167], [9.543, 8.405, 8.54], [6.188, 1.541, 2.097], [8.097, 0.36, 7.118], [3.28, 9.507, 6.253], [7.441, 1.534, 4.719], [2.808, 4.02, 10.133], [10.263, 6.802, 6.195], [8.805, 0.877, 2.319], [6.129, 9.411, 5.927], [3.12, 7.259, 0.319], [5.675, 7.037, 2.193], [1.997, 6.551, 5.611], [7.513, 7.413, 7.148], [7.876, 3.142, 6.887], [1.641, 0.773, 5.867], [2.799, 4.665, 3.644]], "O": [[7.219, 7.083, 10.379], [1.394, 9.77, 2.806], [7.479, 7.642, 4.317], [9.225, 5.751, 8.449], [10.391, 10.453, 4.829], [0.207, 4.39, 10.29], [8.247, 9.898, 10.534], [3.661, 4.698, 7.646], [10.527, 2.942, 1.305], [2.733, 0.815, 1.755], [8.623, 7.144, 2.082], [4.518, 10.665, 4.002], [6.026, 3.363, 0.086], [10.072, 1.845, 5.786], [8.723, 4.296, 10.929], [5.02, 5.506, 9.765], [5.25, 0.575, 6.476], [0.486, 6.06, 3.235], [7.666, 3.484, 2.592], [0.527, 4.558, 5.491], [0.178, 0.444, 1.161], [2.557, 9.754, 10.841], [10.799, 10.552, 9.484], [6.235, 10.298, 8.583], [9.985, 2.134, 9.783], [5.29, 6.78, 5.467], [2.836, 0.011, 8.393], [0.779, 9.644, 7.239], [0.473, 7.903, 0.57], [1.291, 8.201, 9.216], [5.087, 4.11, 2.322], [5.005, 8.239, 9.192], [1.035, 5.458, 8.048], [1.214, 2.883, 8.278], [4.81, 0.873, 10.531], [7.336, 9.381, 2.256], [5.414, 9.479, 0.331]], "Si": [[9.197, 7.063, 7.475], [7.163, 7.734, 2.571], [4.596, 10.203, 5.519], [5.845, 2.077, 10.058], [1.479, 4.218, 9.147], [0.171, 0.812, 5.035], [0.678, 5.99, 6.505], [7.602, 1.83, 3.08], [8.432, 1.752, 6.062], [2.157, 10.592, 6.94], [1.532, 5.488, 4.339], [1.845, 8.228, 10.802], [6.554, 10.683, 7.042], [0.042, 9.174, 8.638], [4.156, 4.25, 9.118], [1.371, 0.282, 2.376], [9.998, 3.383, 10.836], [6.258, 3.229, 1.68], [10.334, 1.524, 2.124], [6.585, 7.721, 5.755]], "Sr": [[0.922, 8.662, 4.902], [8.171, 10.133, 4.425], [10.127, 3.71, 7.508], [1.611, 1.175, 10.19], [7.211, 4.753, 9.129], [9.648, 6.527, 10.761], [4.009, 1.957, 3.367], [3.749, 9.286, 2.182], [9.261, 5.594, 3.89], [1.979, 5.186, 1.244], [9.922, 9.378, 1.47], [2.503, 3.159, 6.214], [3.646, 7.1, 7.412]], "Zr": [[8.847, 0.438, 9.251], [5.909, 2.679, 6.574], [6.788, 10.928, 0.784], [4.708, 5.276, 3.983], [4.243, 10.085, 9.66], [5.115, 7.065, 0.087], [7.306, 8.504, 9.099]]}}, "run_times": ["melt and quench on the learned potential PET-MAD-S 1.6 (with VASP's single points, to correct its pressure), 6 runs (97 to 98 atoms): 3,590 to 8,486 s each on 4 vCPUs (AMD EPYC, Intel Xeon).", "r²SCAN+rVV10 relaxation in VASP, 6 runs (97 to 98 atoms): 226 to 528 s each on 16 vCPUs (AMD EPYC, Intel Xeon).", "r²SCAN response to a field in VASP, 4 runs (97 to 98 atoms): 1,171 to 3,349 s each on 16 vCPUs (AMD EPYC).", "r²SCAN+rVV10 force constants in VASP, 4 runs (97 to 98 atoms): 349 to 572 s each on 16 vCPUs (AMD EPYC, Intel Xeon).", "r²SCAN+rVV10 elastic constants in VASP, 6 runs (97 to 98 atoms): 576 to 1,194 s each on 16 vCPUs (AMD EPYC, Intel Xeon).", "HSE06 levels in VASP, 4 runs (97 to 98 atoms): 124 to 338 s each on 16 vCPUs (AMD EPYC, Intel Xeon).", "r²SCAN optical spectrum in VASP, 4 runs (97 to 98 atoms): 462 to 1,026 s each on 16 vCPUs (AMD EPYC, Intel Xeon)."]}